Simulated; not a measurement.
{"material": "amorphous As₁₅Ge₁₄Se₅₁Te₂₀", "family": "selector and phase-change alloys", "design": {"base": "Se", "second": "As", "second_percent": 15, "third": "Te", "third_percent": 20, "fourth": "Ge", "fourth_percent": 14}, "nominal_atomic_percent": {"As": 15.0, "Ge": 14.0, "Se": 51.0, "Te": 20.0}, "method": "One cell of this glass, which learned potentials quenched from the melt and DFT then relaxed. One cell's values scatter about the glass's. The melts were cooled under a load, which was chosen to bring six trial glasses near their measured densities. So fast a quench leaves more disorder than a real glass has, and the composition may really crystallise or unmix. VASP then calculated the cells in r²SCAN+rVV10 at one k-point, without spin. A cell counts as relaxed if no force is over 0.15 eV/Å. A learned potential proposes how the ions follow a strain or a field, and directions in which it slides are pinned. That can leave one cell's modulus a fifth too high. The moduli are Voigt's averages, an upper bound. Neighbours are counted within 0.4 Å of the sum of their covalent radii but not across four-membered rings, and their means are over the atoms. The mean bond length averages each kind of bond's median. The formation energy is from the elements' crystals and molecules, whose runs had their own cutoff and k-meshes, with no correction. The electrons' responses are plain r²SCAN's. The spectrum is of independent electrons on a finer mesh, with the empty bands raised by HSE06's shift. Tauc's line is fitted where α is 100,000 to 400,000 per cm. The index is at 1550 nm, from that spectrum alone. The index leaves out the defects' absorption, below the Tauc gap or under 0.25 eV in r²SCAN. A nearly gapless cell's index can be a fifth from the others'.", "check_against_measurements": {"summary": "Against measurements on chalcogenide films and glasses, this method's mean error, and its root-mean-square error in a change, were: density 3% low and 4% (32 cases, and 1 with no value); Young's modulus 14% low and 20% (32 cases); index 7% high and 11% (18 cases); dielectric constant κ 4% high and 24% (8 cases, and 2 with no value); Tauc gap 22% low and 29% (27 cases). Over amorphous materials of all sorts, they were 1% high and 2% for 50 bond lengths, and 1% high and 13% for 53 coordination numbers. Between like materials the Tauc gap did no better than predicting no change. There were too few cases to judge dielectric constant κ. No formation energy or thermal conductivity was compared.", "properties": {"density": {"bar": "met", "least_change_taken_as_resolved": "10%"}, "Young's modulus": {"bar": "missed, with an error in a change of 20%, against a bar of 13% and 44% for predicting no change", "least_change_taken_as_resolved": "22%"}, "refractive index": {"bar": "missed, with an error in a change of 11%, against a bar of 3.5% and 22% for predicting no change", "least_change_taken_as_resolved": "13%"}, "mean bond length": {"bar": "missed, with an error in a change of 2.7% among films, against a bar of 2% and 22% for predicting no change", "least_change_taken_as_resolved": "4%"}, "mean coordination number": {"bar": "missed, with an error in a change of 13% (15% among films), against a bar of 10% and 69% for predicting no change", "least_change_taken_as_resolved": "17%"}}, "failed": {"Tauc gap, between like materials": "an error in a change of 29%, against a bar of 9% and 24% for predicting no change"}}, "atoms_in_the_cell": {"As": 14, "Ge": 14, "Se": 50, "Te": 20}, "density_g_per_cm3": 4.579, "youngs_modulus_gpa": 12.177, "mean_coordination": 2.49, "mean_bond_length_angstrom": 2.471, "formation_energy_ev_per_atom": -0.075, "static_dielectric_constant": 11.13, "refractive_index": 2.895, "tauc_gap_ev": 1.238, "bulk_modulus_gpa": 12.925, "shear_modulus_gpa": 4.534, "electronic_dielectric_constant": 7.802, "hse06_gap_between_levels_at_gamma_ev": 1.236, "failures": [], "structure_from_the_learned_potential": {"cubic_cell_side_angstrom": 14.611, "positions_angstrom": {"As": [[3.313, 1.653, 7.474], [1.757, 3.682, 9.718], [2.605, 8.295, 10.364], [14.178, 13.807, 0.594], [14.376, 5.924, 11.908], [1.694, 10.935, 7.297], [11.707, 7.775, 14.577], [0.546, 4.058, 4.13], [7.226, 12.832, 12.012], [8.163, 7.353, 0.879], [14.384, 13.782, 11.495], [12.731, 14.203, 4.045], [5.976, 8.143, 10.877], [8.521, 1.853, 2.468]], "Ge": [[0.13, 6.561, 8.56], [4.618, 7.341, 3.554], [12.33, 2.995, 5.213], [4.687, 8.261, 13.031], [6.064, 5.06, 12.654], [5.01, 4.825, 5.336], [12.483, 8.349, 6.191], [7.904, 13.261, 0.816], [13.067, 11.073, 13.238], [12.704, 10.811, 4.263], [4.521, 9.885, 1.754], [10.492, 2.454, 8.317], [1.988, 11.728, 3.75], [8.749, 14.229, 9.052]], "Se": [[5.641, 5.828, 10.457], [4.807, 6.228, 14.285], [2.35, 8.662, 12.736], [11.871, 8.606, 3.9], [2.194, 5.491, 8.181], [1.292, 2.518, 2.418], [0.621, 11.762, 12.52], [12.983, 0.766, 1.949], [5.981, 2.751, 12.762], [8.206, 8.161, 11.768], [4.054, 2.941, 9.354], [10.911, 7.763, 7.851], [2.2, 9.886, 5.192], [7.188, 12.489, 8.571], [8.713, 11.908, 13.673], [0.821, 13.12, 6.598], [11.106, 12.436, 3.643], [7.103, 4.689, 6.476], [3.511, 12.02, 1.959], [11.663, 7.751, 12.153], [0.31, 8.641, 9.721], [2.003, 4.935, 11.759], [2.931, 8.143, 2.057], [12.321, 0.901, 8.556], [14.557, 2.408, 5.806], [2.315, 13.752, 4.922], [5.43, 5.175, 3.004], [6.105, 9.181, 3.401], [14.222, 6.78, 6.256], [3.91, 6.916, 5.77], [3.476, 3.027, 5.369], [12.124, 13.018, 14.212], [3.994, 11.202, 7.915], [8.109, 11.262, 10.37], [8.472, 1.439, 7.551], [12.84, 4.448, 3.421], [5.652, 10.043, 14.278], [10.981, 1.102, 4.756], [7.791, 6.719, 5.532], [8.363, 0.242, 11.318], [14.453, 11.485, 2.742], [13.439, 9.374, 0.286], [5.27, 0.363, 7.36], [9.592, 0.276, 1.039], [5.89, 14.323, 0.102], [11.124, 4.212, 6.86], [13.343, 5.128, 9.821], [7.545, 11.992, 2.791], [13.107, 10.621, 6.605], [9.775, 9.088, 0.584]], "Te": [[5.925, 1.704, 1.734], [3.376, 1.924, 13.144], [11.128, 13.255, 8.507], [3.452, 10.802, 10.373], [1.847, 14.319, 9.979], [11.821, 2.366, 12.048], [0.304, 6.17, 0.698], [7.021, 8.511, 7.214], [11.432, 10.182, 11.421], [3.793, 14.113, 11.905], [9.687, 3.595, 0.826], [9.447, 9.791, 7.312], [0.207, 1.037, 13.345], [12.964, 4.441, 13.615], [7.903, 13.789, 4.579], [5.626, 0.803, 4.666], [8.602, 5.983, 13.119], [2.274, 4.32, 0.918], [9.792, 3.533, 10.579], [9.609, 5.792, 2.465]]}}, "structure_relaxed_by_dft": {"cubic_cell_side_angstrom": 14.591, "positions_angstrom": {"As": [[3.321, 1.637, 7.517], [1.714, 3.66, 9.699], [2.648, 8.254, 10.246], [14.193, 13.87, 0.626], [14.332, 5.868, 11.901], [1.703, 10.753, 7.148], [11.786, 7.788, 14.527], [0.698, 3.977, 4.052], [7.224, 12.993, 12.096], [8.237, 7.368, 0.841], [14.376, 13.847, 11.561], [12.722, 14.247, 4.061], [6.039, 8.034, 10.841], [8.445, 1.964, 2.533]], "Ge": [[0.086, 6.49, 8.5], [4.655, 7.306, 3.508], [12.369, 3.076, 5.119], [4.744, 8.186, 12.978], [6.111, 4.951, 12.671], [5.081, 4.82, 5.366], [12.342, 8.35, 6.305], [7.854, 13.279, 0.948], [13.124, 11.112, 13.245], [12.58, 10.848, 4.387], [4.466, 9.804, 1.658], [10.387, 2.567, 8.148], [1.928, 11.641, 3.633], [8.761, 14.193, 8.98]], "Se": [[5.67, 5.719, 10.472], [4.894, 6.189, 14.283], [2.419, 8.584, 12.641], [11.643, 8.677, 4.042], [2.155, 5.434, 8.109], [1.453, 2.399, 2.377], [0.7, 11.854, 12.582], [12.931, 0.822, 1.956], [6.058, 2.677, 12.943], [8.285, 8.037, 11.673], [4.023, 2.889, 9.428], [10.864, 7.709, 8.049], [2.085, 9.724, 4.993], [7.189, 12.407, 8.61], [8.72, 12.013, 13.733], [0.911, 12.994, 6.52], [11.028, 12.507, 3.735], [7.166, 4.708, 6.547], [3.311, 11.867, 1.716], [11.691, 7.794, 12.099], [0.329, 8.568, 9.691], [1.97, 4.878, 11.75], [2.955, 7.994, 1.957], [12.221, 1.076, 8.631], [14.555, 2.441, 5.795], [2.442, 13.587, 4.866], [5.591, 5.164, 3.05], [6.046, 9.222, 3.357], [14.094, 6.784, 6.225], [3.976, 6.921, 5.749], [3.513, 3.043, 5.438], [12.149, 13.065, 14.199], [4.043, 10.891, 7.672], [7.955, 11.274, 10.523], [8.375, 1.415, 7.472], [12.984, 4.443, 3.29], [5.669, 10.009, 14.199], [10.985, 1.198, 4.74], [7.913, 6.698, 5.553], [8.452, 0.304, 11.224], [14.263, 11.653, 2.856], [13.518, 9.396, 0.261], [5.176, 0.21, 7.406], [9.524, 0.326, 1.192], [5.831, 14.301, 0.211], [11.087, 4.311, 6.69], [13.276, 5.079, 9.774], [7.543, 11.977, 2.903], [13.069, 10.606, 6.705], [9.815, 9.116, 0.5]], "Te": [[5.845, 1.68, 1.843], [3.336, 1.81, 13.275], [11.143, 13.385, 8.264], [3.514, 10.74, 10.162], [1.797, 14.347, 9.974], [11.232, 2.565, 12.061], [0.328, 6.023, 0.57], [6.94, 8.511, 7.061], [11.454, 10.246, 11.458], [3.778, 14.07, 11.83], [9.607, 3.629, 0.79], [9.347, 9.735, 7.817], [0.291, 1.137, 13.382], [12.824, 4.432, 13.548], [7.935, 13.798, 4.688], [5.59, 0.705, 4.701], [8.672, 5.911, 13.113], [2.418, 4.292, 0.971], [9.569, 3.829, 10.301], [9.771, 5.87, 2.377]]}}, "run_times": ["melt and quench on a learned NEP in LAMMPS, and an anneal on PET-MAD-S 1.6, 6 runs (98 to 102 atoms): 1,187 to 1,801 s each on 4 vCPUs (AMD EPYC).", "r²SCAN+rVV10 relaxation in VASP, 6 runs (98 to 102 atoms): 503 to 2,281 s each on 16 vCPUs (AMD EPYC).", "r²SCAN response to a field in VASP, 3 runs (98 to 102 atoms): 1,247 to 2,367 s each on 16 vCPUs (AMD EPYC, Intel Xeon).", "r²SCAN+rVV10 force constants in VASP, 3 runs (98 to 102 atoms): 698 to 796 s each on 16 vCPUs (AMD EPYC).", "r²SCAN+rVV10 elastic constants in VASP, 6 runs (98 to 102 atoms): 961 to 2,645 s each on 16 vCPUs (AMD EPYC, Intel Xeon).", "HSE06 levels in VASP, 4 runs (98 to 102 atoms): 152 to 669 s each on 16 vCPUs (AMD EPYC, Intel Xeon).", "r²SCAN optical spectrum in VASP, 4 runs (98 to 102 atoms): 445 to 866 s each on 16 vCPUs (AMD EPYC, Intel Xeon).", "r²SCAN response to a field in VASP, with no result: 7,325 s on 16 vCPUs (AMD EPYC)."]}